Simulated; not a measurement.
{"formula": "ScPO4", "space_group": "P6_422", "property": "band gap under pressure", "method": {"name": "r²SCAN, from cells of slightly less and more volume with the shape and atoms relaxed, at 0 K", "program": "dft", "known_error": "In our tests of r²SCAN on nine mostly stiff crystals without moments, the gap's dE/d ln V was on average 1.0 eV from the measured one and its dE/dP 7 meV per GPa, though a soft crystal's error per GPa can be many times that."}, "notes": ["The remaining notes are on the crystal's structure and ground state.", "The gap in r²SCAN is typically 20 to 30% too narrow, by our tests."], "caution": "Some of these results are doubtful; see the notes after them.", "structure": {"cell": {"a": 5.501, "c": 12.234}, "sites": [["Sc", "3c", 0.5, 0, 0], ["P", "3d", 0.5, 0, 0.5], ["O", "12k", 0.1842, 0.4297, 0.7612]], "relaxed_in": "r²SCAN", "starting_structure": "a calculated one from the Open Quantum Materials Database"}, "values": {"gap_slope_with_pressure_meV_per_GPa": null, "gap_slope_with_log_volume_eV": null, "least_direct_gap_slope_with_log_volume_eV": null, "hydrostatic_bulk_modulus_GPa": 95.1}, "ground_state": {"method": "r²SCAN", "program": "dft", "energy_above_hull_meV_per_atom": 156, "band_gap_eV": 5.73, "magnetic_order": "none"}, "notes_on_the_results": {"notes": ["With 2% less and more volume (steps of 0.02 in ln V), and the shape and atoms relaxed, the pressure changes by +1.96 and −1.85 GPa, which is a bulk modulus of 95.1 GPa. Each 1% of volume changes a by 0.43% and c by 0.14%.", "The r²SCAN gap changes by +87 meV when squeezed and by −106 meV when stretched. Those make no single slope. The squeezed side alone gives a dE/d ln V of −4.36 eV and the stretched side −5.30, and neither counts as a result.", "The least direct gap changes by +87 meV when squeezed and by −106 meV when stretched. Those make no single slope. The squeezed side alone gives a dE/d ln V of −4.36 eV and the stretched side −5.30, and neither counts as a result.", "Its elastic constants didn't settle whether the structure is mechanically stable, and these results are for it with its symmetry kept.", "The remaining notes are on the crystal's structure and ground state.", "The crystal lies 156 meV per atom above another structure of this formula, a measured one (COD 9001949) in space group I4_1/amd."]}, "run_times": {"this_property": ["r²SCAN relaxation in a fixed cell, 7 runs (18 atoms, 147 k-points): from 7 s (1 step) to 19 s (4 steps) on 16 vCPUs (Intel Xeon), summing to 95 s.", "r²SCAN single point with band energies, 3 runs (18 atoms, bands at 34 k-points): from 26 s (50 k-points) to 27 s (32 k-points) on 4 vCPUs (Intel Xeon), summing to 79 s.", "Together these used 31 vCPU-minutes."]}}